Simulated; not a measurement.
{"formula": "LiFeAs", "space_group": "P4/nmm", "property": "altermagnetism and spin splitting", "method": {"name": "r²SCAN", "program": "dft", "known_error": "Its classing of a given order agreed with a second analysis for all 137 antiferromagnets in our tests, so it is as sure as the calculated order and structure."}, "notes": ["In the calculated order, spins are opposed in half of the Fe–Fe pairs at 2.73 Å and in all at 3.86 Å. The real crystal's pattern can be another.", "The remaining notes are on the crystal's structure and ground state.", "In square sheets of Fe in tetrahedra, r²SCAN gives moments that are too large, and often a gap. Real crystals with such sheets are mostly metals, with smaller moments or, as in FeSe and LiFeAs, no magnetic order.", "r²SCAN can give a metal moments that are too large, or that the real one lacks, and can choose the wrong order."], "caution": "The crystal's structure or ground state is in some doubt; see the notes after the results.", "structure": {"origin_choice": 2, "cell": {"a": 3.864, "c": 6.322}, "sites": [["Li", "2c", 0.25, 0.25, 0.3425], ["Fe", "2a", 0.75, 0.25, 0], ["As", "2c", 0.25, 0.25, 0.7628]], "relaxed_in": "r²SCAN", "starting_structure": "a measured one from the Crystallography Open Database"}, "values": {"is_altermagnet": false, "largest_spin_moment_within_a_sphere_μB": 2.82}, "ground_state": {"method": "r²SCAN", "program": "dft", "energy_above_hull_meV_per_atom": 0, "magnetic_order": "antiferromagnetic"}, "notes_on_the_results": {"notes": ["It isn't an altermagnet, since a translation takes one spin's atoms to the other's, which makes the two spins' bands the same at every k-point. None of the orders that were searched is one.", "The remaining notes are on the crystal's structure and ground state.", "Its volume ends 5% larger than in the measured structure from which it began, which is beyond the usual error.", "Learned potentials relaxed some other structures of this formula and put them higher, and DFT didn't calculate them, so one may still be lower.", "In its magnetic order, a distortion strains the crystal by up to 2.1%, which is averaged out in the structure that is given."]}}